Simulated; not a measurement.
{"formula": "VAs2", "space_group": "C2/m", "property": "plasma frequency and Fermi velocity", "method": {"name": "r²SCAN", "program": "The DFT code and BoltzTraP2 26.3.1", "known_error": "In our tests on 28 metals, its plasma frequencies missed the measured ones by 13% in the median and were mostly too high, most of all in the magnets Fe and FeSn, at 1.7 and 2.6 times the measured."}, "caution": "Some of these results are doubtful; see the notes after them.", "structure": {"cell": {"a": 9.031, "b": 3.284, "c": 7.473, "beta": 119.94}, "sites": [["V", "4i", 0.1546, 0, 0.1946], ["As", "4i", 0.1475, 0, 0.5345], ["As", "4i", 0.4038, 0, 0.1039]], "relaxed_in": "r²SCAN", "starting_structure": "a calculated one from the Materials Project"}, "values": {"plasma_frequency_eV": null, "rms_fermi_velocity_1e5_m_per_s": null, "resistivity_times_mean_free_path_1e-16_ohm_m2": null}, "ground_state": {"method": "r²SCAN", "program": "dft", "energy_above_hull_meV_per_atom": 7, "magnetic_order": "none"}, "notes_on_the_results": {"notes": ["BoltzTraP2 interpolated the bands from 1667 irreducible k-points. The sums over the Fermi surface are at 300 K, without spin–orbit coupling. The plasma frequency is Drude's, unscreened. All electrons are taken to have one mean free path λ, which isn't calculated. Correlations that make electrons heavier are left out. The figures below failed a check, so they are only a guide, and aren't given as values.", "The plasma frequency is 1.36 eV at 11° from the normal to the ab plane, 1.04 along b and 0.92 at 11° from a, with a root mean square of 1.12. The root-mean-square velocity is 2.49 × 10⁵ m/s.", "The resistivity times λ is 83.2 × 10⁻¹⁶ Ω m² at 15° from the normal to the ab plane, 113 along b and 135 at 15° from a, with a harmonic mean of 106.", "These figures fail our check of the slopes at some points, where the interpolated ones are about 6% too shallow."]}, "run_times": {"this_property": ["r²SCAN single point with band energies (6 atoms, 480 k-points, bands at 221 k-points): 11 s on 4 vCPUs (AMD EPYC).", "r²SCAN single point with band energies, 4 runs (6 atoms, 480 k-points): from 5 s (bands at 320 k-points) to 12 s (bands at 1,667 k-points) on 16 vCPUs (AMD EPYC), summing to 31 s.", "BoltzTraP2, band interpolation and Boltzmann transport, 3 runs (6 atoms): from 3 s (4 bands, 221 irreducible k-points) to 10 s (5 bands, 1,667 irreducible k-points) on 4 vCPUs (Intel Xeon), summing to 16 s.", "Together these used 10 vCPU-minutes."]}}